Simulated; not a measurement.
{"formula": "Ag2BeGeSe4", "space_group": "I-4", "property": "Seebeck coefficient against doping and temperature", "of": {"carriers": "electrons"}, "method": {"name": "Boltzmann equation at a constant relaxation time, on r²SCAN's bands with spin–orbit coupling", "program": "The DFT code and BoltzTraP2 26.3.1"}, "notes": ["BoltzTraP2 interpolated the bands from 383 k-points that symmetry leaves distinct, and misses further points near the edges by about 1 meV.", "Each mass is that of one parabolic band with as many electrons and the same conductivity or Seebeck coefficient.", "The values without an axis are for grains of all orientations side by side.", "While one sign of carrier conducts, the coefficient depends on how the relaxation time changes with energy, and not on its length. The second set of values has scattering in proportion to the density of states, which in doped crystals missed measurements by more, nearly always falling short, and sometimes had the wrong sign.", "Doping only moves the Fermi level in the static crystal's bands, which is crude at 10²¹ per cm³. Phonon drag and polarons are left out, and whether the crystal can be so doped or so heated isn't calculated.", "The remaining notes are on the crystal's structure and ground state.", "r²SCAN puts Cu's and Ag's filled d levels too high, so such a compound's gap is typically 0.6 to 1.1 eV too narrow, and can close."], "caution": "Some of these results are doubtful; see the notes after them.", "values": {"net_doping_per_cm3": [1e+18, 1e+19, 1e+20, 1e+21], "seebeck_coefficient_microvolt_per_K": {"300 K": [-251, -95, -64, null], "600 K": [-362, -190, -115, null], "900 K": [-468, -286, -164, -72]}, "seebeck_coefficient_with_scattering_by_density_of_states_microvolt_per_K": {"300 K": [-197, -52, 40, null], "600 K": [-283, -104, 28, null], "900 K": [-353, -164, -10, 47]}, "seebeck_coefficient_by_axis_microvolt_per_K": {"a": {"300 K": [-252, -95, -66, null], "600 K": [-365, -193, -120, null], "900 K": [-473, -292, -172, -81]}, "c": {"300 K": [-250, -93, -60, null], "600 K": [-358, -185, -104, null], "900 K": [-455, -273, -146, -42]}}, "conductivity_over_relaxation_time_1e18_per_ohm_m_s": {"300 K": [0.18, 1.6, 9.3, null], "600 K": [0.15, 1.3, 8.4, null], "900 K": [0.11, 1.0, 7.0, 32]}, "conductivity_over_relaxation_time_by_axis_1e18_per_ohm_m_s": {"a": {"300 K": [0.17, 1.6, 9.5, null], "600 K": [0.15, 1.3, 8.6, null], "900 K": [0.11, 1.0, 7.3, 37]}, "c": {"300 K": [0.18, 1.6, 9.0, null], "600 K": [0.15, 1.4, 8.0, null], "900 K": [0.11, 0.97, 6.4, 23]}}, "undoped_seebeck_coefficient_microvolt_per_K": {"600 K": -642, "900 K": -437}, "undoped_seebeck_coefficient_with_scattering_by_density_of_states_microvolt_per_K": {"600 K": -894, "900 K": -580}, "undoped_seebeck_coefficient_by_axis_microvolt_per_K": {"a": {"600 K": -639, "900 K": -428}, "c": {"600 K": -647, "900 K": -455}}, "undoped_conductivity_over_relaxation_time_1e18_per_ohm_m_s": {"600 K": 0.00011, "900 K": 0.008}, "undoped_conductivity_over_relaxation_time_by_axis_1e18_per_ohm_m_s": {"a": {"600 K": 0.00011, "900 K": 0.0081}, "c": {"600 K": 0.00012, "900 K": 0.0078}}, "undoped_carriers_of_each_sign_per_cm3": {"600 K": 640000000000000.0, "900 K": 6.3e+16}, "fermi_level_above_the_conduction_band_bottom_eV": {"300 K": [0.0, 0.1, 0.3, null], "600 K": [-0.08, 0.06, 0.26, null], "900 K": [-0.2, -0.01, 0.21, 0.49]}, "conductivity_mass_in_electron_masses": {"300 K": [0.16, 0.18, 0.3, null], "600 K": [0.19, 0.21, 0.34, null], "900 K": [0.26, 0.28, 0.4, 0.87]}, "seebeck_mass_in_electron_masses": {"300 K": [0.15, 0.16, 0.47, null], "600 K": [0.18, 0.2, 0.46, null], "900 K": [0.28, 0.3, 0.5, 0.82]}, "highest_power_factor_over_relaxation_time_1e10_W_per_m_K2_s": {"300 K": 4.4, "600 K": 13, "900 K": 23}, "doping_at_that_power_factor_per_cm3": {"300 K": 2e+20, "600 K": 3e+20, "900 K": 3e+20}, "seebeck_coefficient_at_that_power_factor_microvolt_per_K": {"300 K": -56, "600 K": -91, "900 K": -118}, "with_a_coefficient_of_at_least_100_microvolt_per_K": {"highest_power_factor_over_relaxation_time_1e10_W_per_m_K2_s": {"300 K": 1.5, "600 K": 13}, "doping_at_that_power_factor_per_cm3": {"300 K": 5e+18, "600 K": 2e+20}, "seebeck_coefficient_at_that_power_factor_microvolt_per_K": {"300 K": -133, "600 K": -100}}, "gap_of_these_bands_eV": 1.08}, "structure": {"cell": {"a": 5.937, "c": 10.444}, "sites": [["Ag", "2a", 0, 0, 0], ["Ag", "2c", 0, 0.5, 0.25], ["Be", "2b", 0, 0, 0.5], ["Ge", "2d", 0, 0.5, 0.75], ["Se", "8g", 0.2022, 0.2414, 0.6183]], "relaxed_in": "r²SCAN", "starting_structure": "a calculated one from the Alexandria database"}, "ground_state": {"method": "r²SCAN", "program": "dft", "energy_above_hull_meV_per_atom": 8, "magnetic_order": "none"}, "notes_on_the_results": {"notes": ["The bands have a gap of 1.08 eV, against a gap of 1.13 eV without spin–orbit coupling.", "Within 0.3 eV of their bottom, the conduction bands have minima at Γ (one valley) and at the zone-boundary point k = (0.5, 0.5, 0) (2 valleys, 0.26 eV higher). Here k is in the reciprocal axes of the conventional cell. Valleys with a barrier of under 15 meV between them count as one.", "The undoped values hang on the gap, and the coefficient above all on the assumption that electrons and holes have the same relaxation time. At 600 and 900 K they hold only for a perfect crystal, since a real one's defects can outnumber so few carriers. At 600 K the coefficient can be tens of μV/K off, since the sums count no state over 18 kT from the Fermi level. At 300 K the gap is too wide for the sums to give them.", "A null Seebeck coefficient at one doping is where the Fermi level would lie over 0.5 eV beyond the gap, which wasn't calculated.", "The highest power factor is sought among the dopings of 10¹⁷ to 10²¹ per cm³ that give the coefficient the carriers' own sign, and leave the Fermi level within 0.5 eV of the gap. At 300 and 600 K its coefficient is under 100 μV/K in size, so the carriers' own conduction of heat would leave a poor thermoelectric."], "on_the_method": {"known_error": "In our only tests with gaps over 1 eV in r²SCAN, on three oxides and TiCoSb, whose gaps reach 2.2 eV, it fell short of all 14 measured coefficients, typically by a third."}}, "run_times": {"this_property": ["r²SCAN+SOC single point with band energies, 2 runs (8 atoms, 4×4×4 k-mesh): 11 s (bands at 34 k-points) and 30 s (bands at 166 k-points) on 16 vCPUs (AMD EPYC).", "r²SCAN+SOC single point with band energies (8 atoms, 4×4×4 k-mesh, bands at 192 k-points): 5 s on one H100 GPU.", "r²SCAN+SOC single point with band energies (8 atoms, 4×4×4 k-mesh, bands at 23 k-points): 26 s on 4 vCPUs (AMD EPYC 9R45).", "BoltzTraP2, band interpolation and Boltzmann transport (8 atoms, 10 bands, 383 irreducible k-points): 11 s on 4 vCPUs (AMD EPYC).", "BoltzTraP2, band interpolation and search for valleys (8 atoms, 10 bands, 383 irreducible k-points): 13 s on 4 vCPUs (Intel Xeon).", "Together these used 14 vCPU-minutes and 5 s of an H100."]}}